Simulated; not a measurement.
{"formula": "Rb2CaYbBi2", "space_group": "P-4m2", "property": "band gap", "method": {"name": "HSE06, without phonons or spin–orbit coupling, but for the values that name the coupling", "program": "dft", "known_error": "In our tests on two compounds of divalent ytterbium, HSE06's gap without spin–orbit coupling was 0.3 and 0.85 eV narrower than the measured one."}, "notes": ["HSE06's band edges were sought on its k-mesh, at points where the ground state's bands lie at or near their edges, and where its own levels pointed to a narrower gap. So a place that symmetry doesn't fix is usually taken from those bands, and is only rough.", "The change that spin–orbit coupling makes to the gap is from HSE06 made self-consistent with it.", "HSE06 puts ytterbium's filled 4f levels too high, so a gap that starts from them is too narrow, and far too narrow with the coupling.", "Coordinates of k are in the reciprocal axes of the conventional cell.", "The remaining notes are on the crystal's structure and ground state.", "r²SCAN binds trivalent Yb too weakly, by about 0.6 eV for each Yb atom beyond its usual error, and divalent YbCl₂ by 0.4, in our tests against measurement.", "r²SCAN puts ytterbium's filled 4f states too high, so the real gap may be much wider than r²SCAN's."], "values": {"band_gap_eV": 1.3, "gap_type": "indirect", "valence_top_at": "near k = (0.25, 0.25, 0.5)", "conduction_bottom_at": "Γ", "least_direct_gap_eV": 1.42, "least_direct_gap_at": "Γ", "band_gap_with_spin_orbit_eV": 0.84, "least_direct_gap_with_spin_orbit_eV": 0.87}, "structure": {"cell": {"a": 5.388, "c": 8.619}, "sites": [["Rb", "2g", 0, 0.5, 0.3636], ["Ca", "1a", 0, 0, 0], ["Yb", "1b", 0.5, 0.5, 0], ["Bi", "2g", 0, 0.5, 0.799]], "relaxed_in": "r²SCAN+rVV10", "starting_structure": "a calculated one from the Open Quantum Materials Database"}, "ground_state": {"method": "r²SCAN+rVV10", "program": "dft", "energy_above_hull_meV_per_atom": 1, "band_gap_eV": 0.12, "band_gap_with_spin_orbit_eV": 0.0, "magnetic_order": "none"}, "notes_on_the_results": {"notes": ["The remaining notes are on the crystal's structure and ground state.", "Spin–orbit coupling takes the ground state's density of states at the Fermi level from 0.00 to 2.65 per eV per atom."]}, "run_times": {"this_property": ["HSE06 single point with band energies, 3 runs (6 atoms): from 42 s (32 k-points, bands at 2 k-points) to 66 s (75 k-points, bands at 7 k-points) on 16 vCPUs, summing to 2.8 min.", "HSE06+SOC single point with band energies, 2 runs (6 atoms, 75 k-points): 4.3 min (bands at 2 k-points) and 12 min (bands at 5 k-points) on 16 vCPUs.", "Together these used 5.1 vCPU-hours."]}}